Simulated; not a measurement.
{"formula": "BaAgZnF6", "space_group": "C2", "property": "effective masses", "method": {"name": "r²SCAN without spin–orbit coupling or phonons, as the bare bands' conductivity masses, averaged over each edge's carriers at 300 K", "program": "The DFT code and BoltzTraP2 26.3.1", "known_error": "We have no test on magnets or on bands as narrow as its electrons' and holes', whose masses depend strongly on the functional, and whose real carriers often hop as small polarons."}, "notes": ["A carrier's mass is the harmonic mean over directions.", "The distance to the next band is the least at one k-point, among the states within 0.1 eV of the edge.", "A density-of-states mass is that of one band with both spins which would hold as many carriers.", "The moments are held in their order, which a real crystal may have lost at 300 K. Another order, even of nearly the same energy, can halve or double a heavy mass.", "Values are capped at 50 mₑ. A heavier mass is only rough, and the interpolation's noise can make it far too light.", "Coordinates of k are in the reciprocal axes of the conventional cell.", "The remaining notes are on the crystal's structure and ground state.", "r²SCAN can choose the wrong magnetic order, or give one to a crystal that really has none."], "caution": "Some of these results are doubtful; see the notes after them.", "structure": {"cell": {"a": 5.8, "b": 9.417, "c": 5.54, "beta": 92.41}, "sites": [["Ag", "2a", 0, 0, 0], ["Ba", "2b", 0, 0.3284, 0.5], ["Zn", "2a", 0, 0.6594, 0], ["F", "4c", 0.134, 0.827, 0.203], ["F", "4c", 0.1505, 0.5286, 0.2335], ["F", "4c", 0.197, 0.1571, 0.1901]], "relaxed_in": "r²SCAN", "starting_structure": "a calculated one from the Alexandria database"}, "values": {"electron_mass_mₑ": 21, "electron_masses_by_direction_mₑ": {"at 2° from [101]": 14, "along b": 22, "at 5° from [10−1]": 43}, "electron_density_of_states_mass_mₑ": 9.7, "effective_density_of_conduction_states_at_300_K_per_cm3": 7.6e+20, "conduction_bottom_at": "zone-boundary point k = (0, 1, 0.5)", "distance_to_the_next_conduction_band_of_its_spin_eV": 3.59, "distance_to_the_conduction_bottom_of_the_other_spin_eV": 3.43, "hole_mass_mₑ": 17, "hole_masses_by_direction_mₑ": {"at 12° from a": 6.9, "at 12° from the normal to the ab plane": "over 50", "along b": "over 50"}, "hole_density_of_states_mass_mₑ": 8.9, "effective_density_of_valence_states_at_300_K_per_cm3": 6.6e+20, "valence_top_at": "zone-boundary point k = (0, 0, 0.5)", "distance_to_the_next_valence_band_of_its_spin_eV": 0.67, "distance_to_the_valence_top_of_the_other_spin_eV": 0.2}, "ground_state": {"method": "r²SCAN", "program": "dft", "energy_above_hull_meV_per_atom": 60, "magnetic_order": "ferromagnetic", "kind_of_order_is_decided_in_this_method": false}, "notes_on_the_results": {"notes": ["Holes, whose edge lies at the zone-boundary point k = (0, 0, 0.5): 6.94 mₑ at 12° from a, 60 at 12° from the normal to the ab plane and 80 along b, with a harmonic mean of 17.3. Their density-of-states mass, that of one band with both spins which would hold as many carriers as all their valleys do, is 8.86 mₑ. At the edge's own wavevector, the next band of its spin lies 0.85 eV lower. Among the states within 0.1 eV of the edge, that vertical distance falls to about 0.67 eV. The other spin's edge lies about 0.20 eV lower.", "The gap of these bands, 1.09 eV, is well under HSE06's, 2.89, so their edges may be other states than the real ones, or have other shapes.", "The remaining notes are on the crystal's structure and ground state.", "The magnetic order is undecided, since the lowest states are too close to rank with confidence.", "The gap depends on the order: in r²SCAN and on the same k-points, another state, with opposed spins and no net moment, has a gap that is 0.05 eV wider.", "Without a U, the gap in r²SCAN of a compound with moments on an open d shell can be several times too narrow."]}, "run_times": {"this_property": ["r²SCAN single point with band energies, 5 runs (9 atoms, 256 k-points, spin-polarised): from 20 s (bands at 1 k-point) to 57 s (bands at 320 k-points) on 16 vCPUs (AMD EPYC), summing to 3.0 min.", "BoltzTraP2, band interpolation and Boltzmann transport (9 atoms, 4 bands, 204 irreducible k-points): 5 s on 4 vCPUs (Intel Xeon).", "Together these used 48 vCPU-minutes."]}}